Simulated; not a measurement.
{"formula": "Ac2CrTeO8", "space_group": "P-1", "property": "Bader charges", "method": {"name": "r²SCAN, with Bader's analysis of the density", "program": "our DFT code", "known_error": "In our tests on over 100 crystals, our DFT code's and VASP's mean charges of an element differed by 0.01 e in the median, and by about 0.3 e at most, in perchlorates, where our DFT code's match a calculation with all the electrons."}, "notes": ["Sites are numbered by element in the order of the structure's list, and are given only where an element's atoms differ by 0.05 e or more.", "A Bader charge is not an oxidation state: in a salt it's usually smaller, and in an alloy it also counts how the atoms share the space.", "Our own script averages the atoms' charges, and gives any maximum of the density on a bond between two like atoms of a non-metal or metalloid to those atoms.", "The values leave out spin–orbit coupling.", "The remaining notes are on the crystal's structure and ground state.", "r²SCAN can choose the wrong magnetic order, or give one to a crystal that really has none."], "caution": "The crystal's structure or ground state is in some doubt; see the notes after the results.", "values": {"mean_charges_e": {"Cr": 2.01, "Ac": 2.35, "Te": 3.4, "O": -1.26}, "charges_of_unlike_sites_e": {"O1": -1.22, "O2": -1.25, "O3": -1.28, "O4": -1.3}, "mean_basin_volumes_Å3": {"Cr": 6.9, "Ac": 22.1, "Te": 8.8, "O": 14.8}}, "structure": {"cell": {"a": 5.341, "b": 5.974, "c": 6.273, "alpha": 77.32, "beta": 68.25, "gamma": 76.88}, "sites": [["Cr", "1a", 0, 0, 0], ["Ac", "2i", 0.3673, 0.819, 0.3481], ["Te", "1c", 0, 0.5, 0], ["O", "2i", 0.2084, 0.6933, 0.0578], ["O", "2i", 0.2022, 0.0308, 0.686], ["O", "2i", 0.2227, 0.1932, 0.0598], ["O", "2i", 0.2374, 0.518, 0.6868]], "relaxed_in": "r²SCAN", "starting_structure": "a calculated one from the Alexandria database"}, "ground_state": {"method": "r²SCAN", "program": "our DFT code", "energy_above_hull_meV_per_atom": 129, "magnetic_order": "antiferromagnetic"}, "notes_on_the_results": {"notes": ["The remaining notes are on the crystal's structure and ground state.", "Without a U, the gap in r²SCAN of a compound with moments on an open d shell can be several times too narrow."]}, "run_times": {"this_property": ["Our DFT code, r²SCAN single point with Bader charges (24 atoms, 126 k-points, spin-polarised): 86 s on 16 vCPUs (Intel Xeon)."]}}